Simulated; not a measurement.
{"series": "Responses to fields and strains: AlN with 8 X on cation sites and 8 La on cation sites, in a cell of 48 formula units, stress-free", "what_changes": "the element X", "about": "These values are gathered from the members' own records, and the series may have further members that aren't given here. A pair of members is compared in the methods that have both. The methods disagree on it if two put it in opposite orders, each by more than any stated margin, and it's otherwise too close to tell if one is within that margin. Signs are counted likewise. A percentage is null where the mean size is within the margin. Agreement between methods doesn't show that they're right.", "quantities": [{"quantity": "the wurtzite phase's static permittivity along c", "methods_and_checks": ["DFT, for one domain at 0 K, from structures that the learned potential PET-MAD proposed. Each functional has its own relaxations. Against measurements, the static permittivity of stress-free cells in r²SCAN+rVV10 had errors of −35 to +15% (9 values) in AlN and its alloys."], "members": [{"member": "B", "note": "No value in r²SCAN+rVV10. It stayed polar, but distorted past our own limit of 0.40 Å rms."}, {"member": "In", "r²SCAN+rVV10": 13.81, "r²SCAN": 13.86, "PBEsol": 14.82, "LDA": 14.51, "HSE06": 13.4}, {"member": "Ga", "r²SCAN+rVV10": 13.53, "r²SCAN": 13.59, "PBEsol": 14.55, "LDA": 14.24, "HSE06": 13.23}], "agreement": {"margin": 0.05, "all methods": {"on_each_member's_sign": {"agree": 2, "disagree": 0}, "on_each_pair's_order": {"agree": 1, "disagree": 0}}, "r²SCAN against r²SCAN+rVV10": {"on_each_member's_sign": {"agree": 2, "disagree": 0}, "on_each_pair's_order": {"agree": 1, "disagree": 0}, "mean_difference": 0.055, "mean_absolute_difference_as_percent_of_the_mean_size": 0.4, "mean_absolute_difference_in_changes_between_members_as_percent_of_their_mean_size": 3.6}, "PBEsol against r²SCAN+rVV10": {"on_each_member's_sign": {"agree": 2, "disagree": 0}, "on_each_pair's_order": {"agree": 1, "disagree": 0}, "mean_difference": 1.02, "mean_absolute_difference_as_percent_of_the_mean_size": 7.4, "mean_absolute_difference_in_changes_between_members_as_percent_of_their_mean_size": 3.6}, "LDA against r²SCAN+rVV10": {"on_each_member's_sign": {"agree": 2, "disagree": 0}, "on_each_pair's_order": {"agree": 1, "disagree": 0}, "mean_difference": 0.705, "mean_absolute_difference_as_percent_of_the_mean_size": 5.2, "mean_absolute_difference_in_changes_between_members_as_percent_of_their_mean_size": 3.6}, "HSE06 against r²SCAN+rVV10": {"on_each_member's_sign": {"agree": 2, "disagree": 0}, "on_each_pair's_order": {"agree": 1, "disagree": 0}, "mean_difference": -0.355, "mean_absolute_difference_as_percent_of_the_mean_size": 2.6, "mean_absolute_difference_in_changes_between_members_as_percent_of_their_mean_size": 39.3}}}, {"quantity": "the wurtzite phase's e33, in C/m²", "methods_and_checks": ["DFT, for one domain at 0 K, from structures that the learned potential PET-MAD proposed. Each functional has its own relaxations. Against measurements, the constants e of stress-free cells in r²SCAN+rVV10 had errors of −13 to +24% (14 values) in AlN and its alloys."], "members": [{"member": "B", "note": "No value in r²SCAN+rVV10. It stayed polar, but distorted past our own limit of 0.40 Å rms."}, {"member": "In", "r²SCAN+rVV10": 1.22, "r²SCAN": 1.18, "PBEsol": 1.3, "LDA": 1.34, "HSE06": 1.22}, {"member": "Ga", "r²SCAN+rVV10": 1.17, "r²SCAN": 1.11, "PBEsol": 1.24, "LDA": 1.31, "HSE06": 1.15}], "agreement": {"margin": 0.015, "all methods": {"on_each_member's_sign": {"agree": 2, "disagree": 0}, "on_each_pair's_order": {"agree": 1, "disagree": 0}}, "r²SCAN against r²SCAN+rVV10": {"on_each_member's_sign": {"agree": 2, "disagree": 0}, "on_each_pair's_order": {"agree": 1, "disagree": 0}, "mean_difference": -0.05, "mean_absolute_difference_as_percent_of_the_mean_size": 4.2, "mean_absolute_difference_in_changes_between_members_as_percent_of_their_mean_size": 40.0}, "PBEsol against r²SCAN+rVV10": {"on_each_member's_sign": {"agree": 2, "disagree": 0}, "on_each_pair's_order": {"agree": 1, "disagree": 0}, "mean_difference": 0.075, "mean_absolute_difference_as_percent_of_the_mean_size": 6.3, "mean_absolute_difference_in_changes_between_members_as_percent_of_their_mean_size": 20.0}, "LDA against r²SCAN+rVV10": {"on_each_member's_sign": {"agree": 2, "disagree": 0}, "on_each_pair's_order": {"agree": 1, "disagree": 0}, "mean_difference": 0.13, "mean_absolute_difference_as_percent_of_the_mean_size": 10.9, "mean_absolute_difference_in_changes_between_members_as_percent_of_their_mean_size": 40.0}, "HSE06 against r²SCAN+rVV10": {"on_each_member's_sign": {"agree": 2, "disagree": 0}, "on_each_pair's_order": {"agree": 1, "disagree": 0}, "mean_difference": -0.01, "mean_absolute_difference_as_percent_of_the_mean_size": 0.8, "mean_absolute_difference_in_changes_between_members_as_percent_of_their_mean_size": 40.0}}}, {"quantity": "the wurtzite phase's d33 with its plane clamped, in pm/V", "methods_and_checks": ["DFT, for one domain at 0 K, from structures that the learned potential PET-MAD proposed. Each functional has its own relaxations. Against measurements, the constants d of stress-free cells in r²SCAN+rVV10 had errors of −22 to +28% (9 values) in AlN and its alloys."], "members": [{"member": "B", "note": "No value in r²SCAN+rVV10. It stayed polar, but distorted past our own limit of 0.40 Å rms."}, {"member": "In", "r²SCAN+rVV10": 4.31, "r²SCAN": 4.19, "PBEsol": 4.88, "LDA": 4.79, "HSE06": 4.3}, {"member": "Ga", "r²SCAN+rVV10": 3.79, "r²SCAN": 3.64, "PBEsol": 4.34, "LDA": 4.34, "HSE06": 3.75}], "agreement": {"margin": 0.05, "all methods": {"on_each_member's_sign": {"agree": 2, "disagree": 0}, "on_each_pair's_order": {"agree": 1, "disagree": 0}}, "r²SCAN against r²SCAN+rVV10": {"on_each_member's_sign": {"agree": 2, "disagree": 0}, "on_each_pair's_order": {"agree": 1, "disagree": 0}, "mean_difference": -0.135, "mean_absolute_difference_as_percent_of_the_mean_size": 3.3, "mean_absolute_difference_in_changes_between_members_as_percent_of_their_mean_size": 5.8}, "PBEsol against r²SCAN+rVV10": {"on_each_member's_sign": {"agree": 2, "disagree": 0}, "on_each_pair's_order": {"agree": 1, "disagree": 0}, "mean_difference": 0.56, "mean_absolute_difference_as_percent_of_the_mean_size": 13.8, "mean_absolute_difference_in_changes_between_members_as_percent_of_their_mean_size": 3.8}, "LDA against r²SCAN+rVV10": {"on_each_member's_sign": {"agree": 2, "disagree": 0}, "on_each_pair's_order": {"agree": 1, "disagree": 0}, "mean_difference": 0.515, "mean_absolute_difference_as_percent_of_the_mean_size": 12.7, "mean_absolute_difference_in_changes_between_members_as_percent_of_their_mean_size": 13.5}, "HSE06 against r²SCAN+rVV10": {"on_each_member's_sign": {"agree": 2, "disagree": 0}, "on_each_pair's_order": {"agree": 1, "disagree": 0}, "mean_difference": -0.025, "mean_absolute_difference_as_percent_of_the_mean_size": 0.6, "mean_absolute_difference_in_changes_between_members_as_percent_of_their_mean_size": 5.8}}}, {"quantity": "the wurtzite phase's thickness coupling kt², in %", "methods_and_checks": ["DFT, for one domain at 0 K, from structures that the learned potential PET-MAD proposed. Each functional has its own relaxations. Against measurements, the coupling of stress-free cells in r²SCAN+rVV10 had errors of −4 to +94% (7 values) in AlN and its alloys."], "members": [{"member": "B", "note": "No value in r²SCAN+rVV10. It stayed polar, but distorted past our own limit of 0.40 Å rms."}, {"member": "In", "r²SCAN+rVV10": 4.1, "r²SCAN": 3.9, "PBEsol": 4.6, "LDA": 4.8, "HSE06": 4.2}, {"member": "Ga", "r²SCAN+rVV10": 3.6, "r²SCAN": 3.3, "PBEsol": 4.0, "LDA": 4.3, "HSE06": 3.6}], "agreement": {"margin": 0.15, "all methods": {"on_each_member's_sign": {"agree": 2, "disagree": 0}, "on_each_pair's_order": {"agree": 1, "disagree": 0}}, "r²SCAN against r²SCAN+rVV10": {"on_each_member's_sign": {"agree": 2, "disagree": 0}, "on_each_pair's_order": {"agree": 1, "disagree": 0}, "mean_difference": -0.25, "mean_absolute_difference_as_percent_of_the_mean_size": 6.5, "mean_absolute_difference_in_changes_between_members_as_percent_of_their_mean_size": 20.0}, "PBEsol against r²SCAN+rVV10": {"on_each_member's_sign": {"agree": 2, "disagree": 0}, "on_each_pair's_order": {"agree": 1, "disagree": 0}, "mean_difference": 0.45, "mean_absolute_difference_as_percent_of_the_mean_size": 11.7, "mean_absolute_difference_in_changes_between_members_as_percent_of_their_mean_size": 20.0}, "LDA against r²SCAN+rVV10": {"on_each_member's_sign": {"agree": 2, "disagree": 0}, "on_each_pair's_order": {"agree": 1, "disagree": 0}, "mean_difference": 0.7, "mean_absolute_difference_as_percent_of_the_mean_size": 18.2, "mean_absolute_difference_in_changes_between_members_as_percent_of_their_mean_size": 0.0}, "HSE06 against r²SCAN+rVV10": {"on_each_member's_sign": {"agree": 2, "disagree": 0}, "on_each_pair's_order": {"agree": 1, "disagree": 0}, "mean_difference": 0.05, "mean_absolute_difference_as_percent_of_the_mean_size": 1.3, "mean_absolute_difference_in_changes_between_members_as_percent_of_their_mean_size": 20.0}}}, {"quantity": "the wurtzite phase's C33, in GPa", "methods_and_checks": ["DFT, for one domain at 0 K, from structures that the learned potential PET-MAD proposed. Each functional has its own relaxations. Against measurements, the stiffness of stress-free cells in r²SCAN+rVV10 had errors of −16 to +14% (19 values) in AlN and its alloys."], "members": [{"member": "B", "note": "No value in r²SCAN+rVV10. It stayed polar, but distorted past our own limit of 0.40 Å rms."}, {"member": "In", "r²SCAN+rVV10": 284.0, "r²SCAN": 281.0, "PBEsol": 266.0, "LDA": 279.0, "HSE06": 285.0}, {"member": "Ga", "r²SCAN+rVV10": 309.0, "r²SCAN": 306.0, "PBEsol": 286.0, "LDA": 302.0, "HSE06": 307.0}], "agreement": {"margin": 1.5, "all methods": {"on_each_member's_sign": {"agree": 2, "disagree": 0}, "on_each_pair's_order": {"agree": 1, "disagree": 0}}, "r²SCAN against r²SCAN+rVV10": {"on_each_member's_sign": {"agree": 2, "disagree": 0}, "on_each_pair's_order": {"agree": 1, "disagree": 0}, "mean_difference": -3.0, "mean_absolute_difference_as_percent_of_the_mean_size": 1.0, "mean_absolute_difference_in_changes_between_members_as_percent_of_their_mean_size": 0.0}, "PBEsol against r²SCAN+rVV10": {"on_each_member's_sign": {"agree": 2, "disagree": 0}, "on_each_pair's_order": {"agree": 1, "disagree": 0}, "mean_difference": -20.5, "mean_absolute_difference_as_percent_of_the_mean_size": 6.9, "mean_absolute_difference_in_changes_between_members_as_percent_of_their_mean_size": 20.0}, "LDA against r²SCAN+rVV10": {"on_each_member's_sign": {"agree": 2, "disagree": 0}, "on_each_pair's_order": {"agree": 1, "disagree": 0}, "mean_difference": -6.0, "mean_absolute_difference_as_percent_of_the_mean_size": 2.0, "mean_absolute_difference_in_changes_between_members_as_percent_of_their_mean_size": 8.0}, "HSE06 against r²SCAN+rVV10": {"on_each_member's_sign": {"agree": 2, "disagree": 0}, "on_each_pair's_order": {"agree": 1, "disagree": 0}, "mean_difference": -0.5, "mean_absolute_difference_as_percent_of_the_mean_size": 0.5, "mean_absolute_difference_in_changes_between_members_as_percent_of_their_mean_size": 12.0}}}]}